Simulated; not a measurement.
{"formula": "K2P2S6", "space_group": "Immm", "property": "Seebeck coefficient against doping and temperature", "of": {"carriers": "electrons"}, "method": {"name": "Boltzmann equation at a constant relaxation time, on HSE06's bands with spin–orbit coupling, as our own script fitted them to its levels and r²SCAN's", "program": "The DFT code and BoltzTraP2 26.3.1", "known_error": "In our only tests with gaps over 1 eV in r²SCAN, on three oxides and TiCoSb, whose gaps reach 2.2 eV, it fell short of all 14 measured coefficients, typically by a third."}, "notes": ["BoltzTraP2 interpolated the bands from 184 k-points that symmetry leaves distinct, and misses further points near the edges by about 1 meV.", "Each mass is that of one parabolic band with as many electrons and the same conductivity or Seebeck coefficient.", "The values without an axis are for grains of all orientations side by side.", "While one sign of carrier conducts, the coefficient depends on how the relaxation time changes with energy, and not on its length. The second set of values has scattering in proportion to the density of states, which in doped crystals missed measurements by more, nearly always falling short, and sometimes had the wrong sign.", "The highest power factor is sought among the dopings of 10¹⁷ to 10²¹ per cm³ that give the coefficient the carriers' own sign, and leave the Fermi level within 0.5 eV of the gap.", "Doping only moves the Fermi level in the static crystal's bands, which is crude at 10²¹ per cm³. Phonon drag and polarons are left out, and whether the crystal can be so doped or so heated isn't calculated.", "The remaining notes are on the crystal's structure and ground state.", "The gap in r²SCAN+rVV10 is typically 20 to 30% too narrow, by our tests."], "values": {"net_doping_per_cm3": [1e+18, 1e+19, 1e+20, 1e+21], "seebeck_coefficient_microvolt_per_K": {"300 K": [-550, -354, -171, -44], "600 K": [-642, -444, -250, -79], "900 K": [-686, -488, -291, -104]}, "seebeck_coefficient_with_scattering_by_density_of_states_microvolt_per_K": {"300 K": [-486, -290, -114, -34], "600 K": [-585, -387, -198, -59], "900 K": [-640, -442, -248, -79]}, "seebeck_coefficient_by_axis_microvolt_per_K": {"a": {"300 K": [-554, -358, -176, -45], "600 K": [-646, -448, -254, -78], "900 K": [-687, -488, -291, -100]}, "b": {"300 K": [-537, -340, -155, -49], "600 K": [-629, -431, -239, -87], "900 K": [-683, -485, -290, -115]}, "c": {"300 K": [-550, -354, -171, -42], "600 K": [-641, -443, -249, -79], "900 K": [-686, -487, -291, -106]}}, "conductivity_over_relaxation_time_1e18_per_ohm_m_s": {"300 K": [0.039, 0.39, 3.7, 26], "600 K": [0.033, 0.32, 3.1, 24], "900 K": [0.028, 0.28, 2.7, 22]}, "conductivity_over_relaxation_time_by_axis_1e18_per_ohm_m_s": {"a": {"300 K": [0.047, 0.47, 4.5, 34], "600 K": [0.041, 0.4, 3.9, 31], "900 K": [0.035, 0.35, 3.4, 28]}, "b": {"300 K": [0.014, 0.14, 1.3, 7.3], "600 K": [0.01, 0.1, 0.98, 7.1], "900 K": [0.0086, 0.086, 0.83, 6.7]}, "c": {"300 K": [0.056, 0.56, 5.3, 37], "600 K": [0.047, 0.47, 4.5, 34], "900 K": [0.04, 0.4, 3.9, 31]}}, "fermi_level_above_the_conduction_band_bottom_eV": {"300 K": [-0.1, -0.04, 0.03, 0.19], "600 K": [-0.26, -0.14, -0.01, 0.18], "900 K": [-0.45, -0.27, -0.08, 0.16]}, "conductivity_mass_in_electron_masses": {"300 K": [0.72, 0.72, 0.76, 1.1], "600 K": [0.87, 0.87, 0.9, 1.2], "900 K": [1.0, 1.0, 1.0, 1.3]}, "seebeck_mass_in_electron_masses": {"300 K": [1.6, 1.6, 1.6, 1.5], "600 K": [1.6, 1.6, 1.6, 1.4], "900 K": [1.5, 1.5, 1.5, 1.3]}, "highest_power_factor_over_relaxation_time_1e10_W_per_m_K2_s": {"300 K": 11, "600 K": 24, "900 K": 31}, "doping_at_that_power_factor_per_cm3": {"300 K": 2e+20, "600 K": 3e+20, "900 K": 4e+20}, "seebeck_coefficient_at_that_power_factor_microvolt_per_K": {"300 K": -140, "600 K": -166, "900 K": -177}, "gap_of_these_bands_eV": 2.63}, "structure": {"cell": {"a": 6.828, "b": 8.12, "c": 9.082}, "sites": [["K", "4g", 0, 0.2581, 0], ["P", "4i", 0, 0, 0.3383], ["S", "4h", 0, 0.1926, 0.5], ["S", "8m", 0.2478, 0, 0.2267]], "relaxed_in": "r²SCAN+rVV10", "starting_structure": "a calculated one from the Materials Project"}, "ground_state": {"method": "r²SCAN+rVV10", "program": "dft", "energy_above_hull_meV_per_atom": 0, "magnetic_order": "none"}, "notes_on_the_results": {"notes": ["The bands are r²SCAN's, corrected by a fit to HSE06's own levels at 49 k-points. Near the edges the fit misses a point that is left out of it by about 2 meV, on average.", "The bands have a gap of 2.63 eV, against a gap of 1.92 eV in r²SCAN with spin–orbit coupling.", "Within 0.3 eV of their bottom, the conduction bands have minima at the zone-boundary point k = (0, 0.5, 0.5) (2 valleys). Here k is in the reciprocal axes of the conventional cell. Valleys with a barrier of under 15 meV between them count as one."]}, "run_times": {"this_property": ["r²SCAN single point, 2 runs (10 atoms): 6 s (45 k-points) and 10 s (144 k-points) on 4 vCPUs (AMD EPYC).", "r²SCAN single point with band energies, 2 runs (10 atoms, 45 k-points): 7 s (bands at 16 k-points) and 10 s (bands at 52 k-points) on 4 vCPUs (AMD EPYC).", "r²SCAN+SOC single point with band energies, 4 runs (10 atoms, 45 k-points): from 7 s (bands at 8 k-points) to 30 s (bands at 94 k-points) on 16 vCPUs (AMD EPYC), summing to 69 s.", "Gaussian-process model of a hybrid's correction to the bands, 3 runs: 1 to 2 s each on 4 vCPUs, summing to 4 s.", "HSE06+SOC single point with band energies, 2 runs (10 atoms, 3×3×3 k-mesh, light settings): 42 s (bands at 18 k-points) and 83 s (bands at 23 k-points) on 16 vCPUs (AMD EPYC).", "BoltzTraP2, band interpolation and Boltzmann transport (10 atoms, 10 bands, 184 irreducible k-points): 4 s on 4 vCPUs (AMD EPYC).", "BoltzTraP2, band interpolation and search for valleys (10 atoms, 10 bands, 184 irreducible k-points): 2 s on 4 vCPUs (AMD EPYC).", "Together these used 55 vCPU-minutes."]}}